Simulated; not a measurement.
{"formula": "Y6Si2AsSe3", "space_group": "C2/m", "property": "Bader charges", "method": {"name": "r²SCAN, with Bader's analysis of the density", "program": "our DFT code", "known_error": "In our tests on over 100 crystals, our DFT code's and VASP's mean charges of an element differed by 0.01 e in the median, and by about 0.3 e at most, in perchlorates, where our DFT code's match a calculation with all the electrons."}, "notes": ["A Bader charge is not an oxidation state: in a salt it's usually smaller, and in an alloy it also counts how the atoms share the space.", "Our own script averages the atoms' charges, and gives any maximum of the density on a bond between two like atoms of a non-metal or metalloid to those atoms.", "Electrons between the atoms, as in an electride, count as an atom's unless the density has a maximum there."], "values": {"mean_charges_e": {"Y": 1.77, "Si": -2.12, "As": -1.9, "Se": -1.49}, "mean_basin_volumes_Å3": {"Y": 16.0, "Si": 34.1, "As": 33.4, "Se": 33.1}}, "structure": {"cell": {"a": 18.003, "b": 4.108, "c": 8.261, "beta": 103.57}, "sites": [["Y", "4i", 0.165, 0, 0.0947], ["Y", "4i", 0.1702, 0, 0.5754], ["Y", "4i", 0.4945, 0, 0.7546], ["Si", "4i", 0.3336, 0, 0.6672], ["As", "2a", 0, 0, 0], ["Se", "2c", 0, 0, 0.5], ["Se", "4i", 0.335, 0, 0.1657]], "relaxed_in": "r²SCAN", "starting_structure": "a calculated one from the Alexandria database"}, "ground_state": {"method": "r²SCAN", "program": "our DFT code", "energy_above_hull_meV_per_atom": 4, "magnetic_order": "none"}, "run_times": {"this_property": ["Our DFT code, r²SCAN single point with Bader charges (12 atoms, 288 k-points): 20 s on 16 vCPUs (AMD EPYC)."]}}